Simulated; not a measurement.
{"formula": "Co2Pt", "space_group": "C2/m", "property": "electric field gradients and quadrupole couplings", "method": {"name": "r²SCAN", "program": "dft", "known_error": "These runs use the DFT code's usual PAW data, as the ground state did."}, "notes": ["The gradients are for atoms at rest. Vzz is the tensor's principal value of largest size. A coupling is the size of eQVzz/h, for the isotope's tabulated quadrupole moment Q (Stone, IAEA, INDC(NDS)-0833, 2021). A site's number counts its element's sites in the structure's order.", "Spin–orbit coupling is left out, which can move the gradients at and beside Pt. In our tests it moved some heavy elements' by next to nothing, and Bi's in Bi₂Se₃ by over half.", "We haven't compared a gradient at Pt with measurement, so the known error doesn't cover it.", "The gradients are those of the magnetic state, whose order, uneven filling of the orbitals or slight distortion can give a site a gradient or an asymmetry that the structure's symmetry forbids. Where it makes a site's atoms differ, the largest is given. An NQR line leaves out the hyperfine field of that order, which would split it.", "The remaining notes are on the crystal's structure and ground state.", "r²SCAN puts the magnetic metals Cr, Fe and Co too low in energy beside many of their compounds, so one that has been made can seem unstable, most of all where that element is among its competing phases.", "r²SCAN can give a metal moments that are too large, or that the real one lacks, and can choose the wrong order."], "caution": "Some of these results are doubtful; see the notes after them.", "values": {"sites": {"Co1": {"Vzz_1e21_V_per_m2": 1.97, "asymmetry": 0.2, "isotope": "59Co", "quadrupole_coupling_size_MHz": 20.0, "highest_NQR_line_MHz": 4.26}, "Co2": {"Vzz_1e21_V_per_m2": -1.86, "asymmetry": 0.69, "isotope": "59Co", "quadrupole_coupling_size_MHz": 18.9, "highest_NQR_line_MHz": 3.84}, "Pt": {"Vzz_1e21_V_per_m2": -6.51, "asymmetry": 0.45, "Vzz_axis": "along b (towards a neighbouring Pt)"}}}, "structure": {"cell": {"a": 9.194, "b": 2.741, "c": 6.276, "beta": 108.66}, "sites": [["Co", "4i", 0.0319, 0, 0.2479], ["Co", "4i", 0.3533, 0, 0.971], ["Pt", "4i", 0.3318, 0, 0.3777]], "relaxed_in": "r²SCAN", "starting_structure": "a calculated one from the Alexandria database"}, "ground_state": {"method": "r²SCAN", "program": "dft", "energy_above_hull_meV_per_atom": 40, "magnetic_order": "ferromagnetic"}, "notes_on_the_results": {"notes": ["By Löwdin's projections in the DFT code, Pt's d orbitals hold 9.06 electrons, and dxy + dx²−y² − (dxz + dyz)/2 − dz² is +0.02, with z along the axis of Vzz. These counts move charge from anions to cations, so they compare only between sites with like neighbours, and to about 0.03 electron. A positive imbalance makes Vzz more positive, but uneven p orbitals, which aren't counted, often outweigh it.", "The gradient at Pt is what is left of large parts that cancel.", "At Co1 and Co2, a coarser mesh of k-points may change the gradient by up to a quarter, or by 0.04 × 10²¹ V/m² where it is small."]}, "run_times": {"this_property": ["r²SCAN single point with electric field gradients (6 atoms, 5,940 k-points, spin-polarised): 3.7 min on 16 vCPUs (Intel Xeon).", "r²SCAN single point with electric field gradients on a coarser k-mesh as a check (6 atoms, 2,880 k-points, spin-polarised): 4.6 min on 16 vCPUs (Intel Xeon).", "r²SCAN single point (6 atoms, 1,296 k-points, spin-polarised): 51 s on 16 vCPUs (AMD EPYC).", "Together these used 2.5 vCPU-hours."]}}